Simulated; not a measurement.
{"formula": "Rh6ZnAs4", "space_group": "P-6m2", "property": "orbital make-up of the electronic states", "method": {"name": "r²SCAN, with Löwdin's projections of the states", "program": "our DFT code", "known_error": "In our tests on 61 crystals, our DFT code and VASP agreed within 0.05 eV on a centre and 1 point on a share nine times in ten, but another choice of orbitals often changes a share by 10 to 60% of itself, and typically moves a centre by 0.1 eV, or by 0.3 for an early metal's d and 0.7 for a metal's p."}, "notes": ["Our DFT code projects the states on free atoms' orbitals, made orthogonal by Löwdin's method, and our own script averages over energy, so counts and shares are approximate.", "A shell's centre is the mean energy of the middle 80% of its filled states, over all its element's atoms, and its marks are the means around their 10% and 90% points. Its count includes its share of the bonds, so a formally empty shell has one too.", "In our tests against measurement (in arXiv:1505.05245 and arXiv:2007.11150), r²SCAN put the d states of Zn and Cd 1.6 to 3.2 eV too high.", "Energies are from the Fermi level, and states are counted down to −12 eV, or −17 for Zn 3d, As 4s and As 4p. A shell may have gaps between its marks, so its centre is a mean and needn't be a level. Weight in a distant band can pull a mark far out, and the centre too.", "Densities of states are of both spins, and are converged to about 5%, except beside narrow peaks and in dips. Those at the Fermi level are averaged over about 0.1 eV, so beside a steep edge they take in its tail.", "The rest of the states lies in shells that aren't named, such as most elements' outer s, or in no orbital, as between the atoms. Most metals' empty p shells aren't projected on, so their neighbours' counts and shares take in part of that weight."], "values": {"filled_shells": {"Rh 4d": {"electrons_per_atom": 8.3, "centre_eV": -2.84, "lower_mark_eV": -5.5, "upper_mark_eV": -1.0}, "Zn 3d": {"electrons_per_atom": 10.0, "centre_eV": -7.53, "lower_mark_eV": -7.6, "upper_mark_eV": -7.1}, "As 4s": {"electrons_per_atom": 1.6, "centre_eV": -12.42, "lower_mark_eV": -13.4, "upper_mark_eV": -6.7}, "As 4p": {"electrons_per_atom": 3.4, "centre_eV": -5.11, "lower_mark_eV": -7.1, "upper_mark_eV": -1.9}}, "states_at_the_fermi_level_per_eV_per_atom": 0.39, "mean_states_per_eV_per_atom_in_ranges_from_the_fermi_level": {"−1.5 to 0 eV": 0.67, "−0.3 to 0 eV": 0.42, "0 to 0.3 eV": 0.26, "0 to 1.5 eV": 0.4}, "shares_at_the_fermi_level_percent": {"Rh 4d": 67, "As 4p": 19, "As 4s": 5, "the rest": 8}, "states_at_the_fermi_level_per_eV_per_atom_of_its_element": {"Rh 4d": 0.48, "Zn 3d": 0.005, "As 4s": 0.059, "As 4p": 0.2}}, "structure": {"cell": {"a": 7.394, "c": 3.484}, "sites": [["Rh", "3j", 0.5327, 0.4673, 0], ["Rh", "3k", 0.1817, 0.8183, 0.5], ["Zn", "1a", 0, 0, 0], ["As", "1c", "1/3", "2/3", 0], ["As", "3k", 0.8112, 0.1888, 0.5]], "relaxed_in": "r²SCAN", "starting_structure": "a calculated one from the Alexandria database"}, "ground_state": {"method": "r²SCAN", "program": "our DFT code", "energy_above_hull_meV_per_atom": 76, "magnetic_order": "none"}, "notes_on_the_results": {"notes": ["Within 1.5 eV of the Fermi level the density of states, per eV and atom and averaged over about 0.1 eV, is highest (1.42) at the lower end of that range. Within 1.5 eV of the Fermi level it is lowest (0.22) at +0.25 eV."]}, "run_times": {"this_property": ["Our DFT code, r²SCAN single point with density of states (11 atoms, 360 k-points, 1,900-point k-mesh for the density of states): 21 s on 16 vCPUs (AMD EPYC)."]}}